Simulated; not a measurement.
{"formula": "InBF4", "space_group": "Pmn2_1", "property": "band gap", "method": {"name": "HSE06, without phonons or spin–orbit coupling, but for the values that name the coupling", "program": "dft"}, "notes": ["HSE06's band edges were sought on its k-mesh, at points where the ground state's bands lie at or near their edges, and where its own levels pointed to a narrower gap. So a place that symmetry doesn't fix is usually taken from those bands, and is only rough.", "Coordinates of k are in the reciprocal axes of the conventional cell."], "caution": "The crystal's structure or ground state is in some doubt; see the notes after the results.", "values": {"band_gap_eV": 5.36, "gap_type": "indirect", "valence_top_at": "near k = (0.5, 0.27, 0.49)", "conduction_bottom_at": "near k = (0.41, 0.5, 0)", "least_direct_gap_eV": 5.4, "least_direct_gap_at": "zone-boundary point k = (0.5, 0, 0.5)", "band_gap_with_spin_orbit_eV": 5.32}, "structure": {"cell": {"a": 7.422, "b": 4.93, "c": 5.549}, "sites": [["In", "2a", 0, 0.2851, 0], ["B", "2a", 0, 0.7568, 0.5025], ["F", "2a", 0, 0.4744, 0.5361], ["F", "2a", 0, 0.8783, 0.7328], ["F", "4b", 0.1533, 0.8361, 0.3737]], "relaxed_in": "r²SCAN", "starting_structure": "a calculated one from the Alexandria database"}, "ground_state": {"method": "r²SCAN", "program": "dft", "energy_above_hull_meV_per_atom": 16, "band_gap_eV": 4.66, "magnetic_order": "none"}, "notes_on_the_results": {"notes": ["The gap with spin–orbit coupling is HSE06's, less the 0.04 eV that the coupling takes from the gap in r²SCAN on this structure.", "The remaining notes are on the crystal's structure and ground state.", "The crystal's relaxation moved far from the starting structure.", "The crystal lies 16 meV per atom above another structure of this formula, a measured one (COD 1511123) in space group Pnma."], "on_the_method": {"known_error": "In our tests on ten ionic halides to which it gave 4 to 6 eV, HSE06 was 1.1 to 2.6 eV narrower than the measured band gap."}}, "run_times": {"this_property": ["HSE06 single point with band energies (12 atoms, 36 k-points, bands at 7 k-points): 15 s on 16 vCPUs (AMD EPYC).", "r²SCAN+SOC single point with band energies (12 atoms, 54 k-points, with a search for the band edges over many further k-points): 28 s on 16 vCPUs (AMD EPYC).", "Together these used 11 vCPU-minutes.", "Of these, the runs added for a study of the band edges with spin–orbit coupling (methods run: r²SCAN+SOC) used 7.5 vCPU-minutes.", "A calculation may also rest on runs that weren't added for it."]}}